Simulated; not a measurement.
{"title": "On fluorinated rutile SnO₂(110), with 9.3 F per nm², one Sn atom takes 4 I in exchange for the surface's halide", "sort": "ligand exchange", "process": "A model of a step in thermal atomic layer etching. Materials and reagents are varied systematically, so this pair needn't be a known or workable etch.", "surface": "fluorinated rutile SnO₂(110), with 9.3 F per nm². The reacting atom is one of the top Sn atoms, chosen for its bonds to F. It starts with 5 O and 1 F as neighbours, of which 1 F is terminal.", "notation": "Each energy is that of its equation's right side less the left, so it's negative where energy is released. What isn't in square brackets is a gas.", "series": [{"series": "On fluorides and fluorinated surfaces, a metal atom takes 4 I in exchange for the surface's halide", "what_changes": "the surface", "here": "fluorinated rutile SnO₂(110), with 9.3 F per nm²"}, {"series": "On fluorinated rutile SnO₂(110), with 9.3 F per nm², one Sn atom takes 4 of an anionic ligand in exchange for the surface's halide", "what_changes": "the ligand", "here": "I"}, {"series": "On fluorinated rutile SnO₂(110), with 9.3 F per nm², one Sn atom takes one I after another", "what_changes": "their number", "here": 4}, {"series": "On fluorides and fluorinated surfaces, a metal atom takes as many I as its valence", "what_changes": "the surface", "here": "fluorinated rutile SnO₂(110), with 9.3 F per nm²"}], "method": {"slab": "The slab was cut from the bulk crystal, with 4 trilayers, of which the lowest 2 are held. Some of the top layer's O were each exchanged for two F, at places that were sought with the learned potential PET-MAD and ranked in r²SCAN+rVV10. Its back has the same ending, which is held too. For this record DFT relaxed all but the 78 held atoms of the slab's 156 (Sn₄₈O₈₄F₂₄), in a periodic cell of 11.71 by 11.71 Å at 70° (1.29 nm²) that is 35 Å high.", "dft": "Plane-wave PAW DFT in our DFT code, with a cutoff of 570 eV (around which the plane waves fade out), the Γ point alone, Gaussian smearing of 0.02 eV and a dipole correction. Each gas is one molecule in a box, at the same cutoff. Structures were converged on r²SCAN+rVV10's own forces, to 0.03 eV/Å unless a doubt says otherwise, by our optimiser, in which a learned potential only chooses the next point. Each energy is then a single point with a search for lower electronic states, magnetic ones included. The values in HSE06-D3(BJ), rev-vdW-DF2, RPBE and ωB97M-V are such single points on r²SCAN+rVV10's structures, and not those methods' own minima or saddles. RPBE has no dispersion term, so can put a state that dispersion binds, as it does a large adsorbed molecule, far too high.", "search": "Each changed surface was searched with the potential PET-MAD-S 1.6, learned from r²SCAN without spin, with D3(BJ) added, in 768 relaxations from random starts, short hot dynamics, ligands placed anew and hops of anions. Only forms in which every ligand is whole and bonded to the reacting atom, and no other metal atom has moved by over 1.6 Å, were counted. Those counts include a deeper search, from new starts and with more moves of anions, for the surface without its Sn atom and 4 F. The vacancy was also searched without the limit on moves, which gained 0.1 eV at most. Molecules' shapes and spins were searched with the learned potential OrbMol-v2. DFT relaxed the lowest one or few of each, and its own lowest is given. A lower form may exist."}, "known_errors": ["This sort missed our check against the temperatures at which chlorosilanes and TiCl₄ begin to etch fluoride powders, which tests only an order. Over 17 cases, the energy of an atom's whole removal from one flat face in r²SCAN+rVV10 put 28 of 38 like pairs (74%) in the measured order, where the mark was 75% and chance gives 50%. Those cases rest on seven slabs, and no other ligand or sort of surface was tested.", "A search with twice the effort and another seed led DFT to a form of one of the changed surfaces over 0.1 eV lower in 11 of 46 repeated cases (by up to 1.33 eV). Those repeats were made without any deeper search. On halides, slabs with 1.5 to 2.1 times the atoms changed 12 cases' energies by 0.076 eV on average (2.1% of their mean size), and by at most 0.22. VASP, on the same structures and where it found the same total moments, changed 26 cases' energies by 0.035 eV on average (1.3% of their mean size), and by at most 0.18. A finer k-mesh changed 24 cases' energies by 0.007 eV on average (0.2% of their mean size), and by at most 0.08.", "With two or more ligands on the atom, one search alone can miss a far lower form. ", "Molecules and crystals passed our check of the changes between like cases, against measured or tabulated enthalpies, which include the vibrations that these energies lack. r²SCAN+rVV10's mean errors, with their shares of the enthalpies' mean size, were 0.17 eV (5%) for 19 sublimations of halides, 0.10 eV (9%) for 13 gaseous dimers and adducts, 0.31 eV (33%) for 9 gas reactions that each exchange two to four F for Cl (half of it from InF₃ alone) and 0.33 eV (35%) for 4 reactions that form gaseous acetylacetonates. In the first two groups its values mostly lie above the enthalpies. On r²SCAN+rVV10's structures the four shares were 4, 8, 50 and 52% in HSE06-D3(BJ); 11, 10, 39 and 46% in rev-vdW-DF2; 43, 42, 41 and 53% in RPBE; 4, 5, 35 and 24% in ωB97M-V.", "Energies are electronic ones, extrapolated to no smearing, with no zero-point, thermal or entropy terms and no spin–orbit coupling. They hold for this slab and coverage, and the slab's size wasn't varied for this case.", "These are differences between minima. No barrier was calculated, nor any decomposition of the ligands, and each gas is the one written molecule, though some would condense or form larger ones."], "doubts": ["Binding on this face changes with the number of layers. On the bare slab, split water is bound about 0.1 eV (6%) more weakly than with five or six."], "values": [{"quantity": "energy for the atom to leave as its plain halide", "definition": "[the starting surface] → [the surface without its Sn atom and 4 F] + SnF₄", "eV": {"r²SCAN+rVV10": 5.96, "HSE06-D3(BJ)": 5.73, "rev-vdW-DF2": 4.69, "RPBE": 2.67, "ωB97M-V": 5.98}, "agreement": "The 4 methods with dispersion agree on the sign, and span 1.29 eV, or 22% of r²SCAN+rVV10's value. RPBE, without dispersion, has the same sign as r²SCAN+rVV10."}, {"quantity": "energy of the whole removal from this site", "definition": "[the starting surface] + 4 HI → [the surface without its Sn atom and 4 F] + SnI₄ + 4 HF", "eV": {"r²SCAN+rVV10": 3.43, "HSE06-D3(BJ)": 2.6, "rev-vdW-DF2": 2.14, "RPBE": 0.24, "ωB97M-V": 3.39}, "agreement": "The 4 methods with dispersion agree on the sign, and span 1.29 eV, or 38% of r²SCAN+rVV10's value. RPBE, without dispersion, has the same sign as r²SCAN+rVV10."}, {"quantity": "energy of the whole removal from this site by that reagent", "definition": "[the starting surface] + 4 SiI₄ → [the surface without its Sn atom and 4 F] + SnI₄ + 4 SiFI₃", "eV": {"r²SCAN+rVV10": 1.14, "HSE06-D3(BJ)": 1.11, "rev-vdW-DF2": 0.13, "RPBE": -1.69, "ωB97M-V": 1.09}, "agreement": "The 4 methods with dispersion agree on the sign, and span 1.01 eV, or 89% of r²SCAN+rVV10's value. RPBE, without dispersion, has the opposite sign to r²SCAN+rVV10."}], "notes": ["In 144 relaxations, from the site as it was prepared, the potential found no minimum for the Sn atom with 3 I on it, or for a state on the way to it. Most often a ligand broke up or bonded to another atom than a metal's. So the values that need it aren't given.", "In 144 relaxations, from the site as it was prepared, the potential found no minimum for the Sn atom with 4 I on it, or for a state on the way to it. Most often a ligand broke up or bonded to another atom than a metal's. So the values that need it aren't given."], "states": {"about": "All of these are r²SCAN+rVV10's, unless a key names another method. An atom's number is its place in the cell, and a bonded neighbour is any atom within about 1.3 times the sum of the covalent radii. A slab's gap and edges are those of the whole thin slab at its k-points, surface states and underside included, so they aren't the material's own. Where a molecule has no bound empty level, its LUMO is a state of its box. The dipole is the whole cell's, and is positive where its positive end is on top. Numbers differ from state to state. Positions are those of the reacting atom, its ligands and their bonded neighbours, or of the atoms around a vacancy, with the vacuum along +z.", "each": [{"state": "the starting surface", "formula": "Sn₄₈O₈₄F₂₄", "bonded_neighbours_Å": {"Sn139": "F151 1.90, O109 2.09, O123 2.09, O131 2.09, O127 2.09, O121 2.09"}, "bonds_that_tie_it_to_the_surface_Å": {"Sn139": [2.09, 2.09, 2.09, 2.09, 2.09]}, "bader_charges_e": {"Sn139": 2.65}, "gap_eV": {"r²SCAN+rVV10": 2.17, "HSE06-D3(BJ)": 3.29}, "band_edges_from_the_vacuum_eV": {"r²SCAN+rVV10": {"highest_filled": -9.93, "lowest_empty": -7.76}, "HSE06-D3(BJ)": {"highest_filled": -10.93, "lowest_empty": -7.64}}, "dipole_e_Å": -0.01, "positions_Å": "O109 7.16 0.92 16.07; O121 9.24 0.74 18.04; O123 6.62 -1.09 18.04; O127 5.08 1.10 18.04; O131 7.70 2.94 18.04; Sn139 7.16 0.92 18.15; F151 7.16 0.92 20.05"}, {"state": "HI", "formula": "HI", "bonded_neighbours_Å": {"H1": "I2 1.61"}, "bader_charges_e": {"H1": -0.06, "I2": 0.06}}, {"state": "HF", "formula": "HF", "bonded_neighbours_Å": {"H1": "F2 0.92"}, "bader_charges_e": {"H1": 0.72, "F2": -0.72}}, {"state": "the surface without its Sn atom and 4 F", "formula": "Sn₄₇O₈₄F₂₀", "other_starts_relaxed_by_dft_lie_higher_by_eV": [0.21, 0.46], "bonded_neighbours_Å": {"O109": "Sn85 1.97, Sn90 1.98", "O121": "Sn135 1.94, Sn143 1.95", "O131": "Sn136 1.94, Sn143 1.95", "O123": "Sn139 1.95, Sn133 1.95", "O127": "Sn139 1.95, Sn134 1.95", "Sn139": "O123 1.95, O127 1.95, O110 2.01, O126 2.16, O129 2.16", "Sn143": "O131 1.95, O121 1.95, O111 2.01, O122 2.11, O132 2.11", "Sn133": "O123 1.95, O128 2.04, O117 2.05, O115 2.06, F144 2.09, F149 2.15"}, "gap_eV": {"r²SCAN+rVV10": 1.68, "HSE06-D3(BJ)": 2.74}, "dipole_e_Å": 1.01, "positions_Å": "O109 7.17 0.92 16.01; O121 9.44 0.78 18.42; O123 6.51 -1.29 18.44; O127 4.86 1.07 18.44; O131 7.81 3.11 18.42; Sn133 7.75 -2.73 18.02; Sn139 4.66 -0.83 18.03; Sn143 9.67 2.67 18.02"}, {"state": "SnI₄", "formula": "SnI₄", "bonded_neighbours_Å": {"Sn1": "I3 2.68, I5 2.68, I4 2.68, I2 2.68"}, "bader_charges_e": {"Sn1": 1.3, "I2": -0.33, "I3": -0.33, "I4": -0.33, "I5": -0.33}, "homo_lumo_gap_eV": {"r²SCAN+rVV10": 2.84, "HSE06-D3(BJ)": 3.5}, "positions_Å": "Sn1 8.21 7.24 7.57; I2 6.35 6.14 6.00; I3 7.78 9.88 7.76; I4 8.08 6.14 10.01; I5 10.64 6.81 6.53"}, {"state": "SnF₄", "formula": "SnF₄", "bonded_neighbours_Å": {"Sn1": "F5 1.88, F4 1.88, F2 1.88, F3 1.88"}, "bader_charges_e": {"Sn1": 2.72, "F5": -0.68}}, {"state": "SiI₄", "formula": "SiI₄", "bonded_neighbours_Å": {"Si1": "I5 2.44, I3 2.44, I2 2.44, I4 2.44"}, "bader_charges_e": {"Si1": 2.04, "I5": -0.51}}, {"state": "SiFI₃", "formula": "SiI₃F", "bonded_neighbours_Å": {"Si1": "F2 1.58, I5 2.42, I3 2.42, I4 2.42"}, "bader_charges_e": {"Si1": 2.5, "F2": -0.87, "I5": -0.54}}]}, "run_times": ["r²SCAN+rVV10 relaxation in our DFT code, with the learned potential PET-MAD choosing the steps, 6 runs (151 to 156 atoms): 72 to 251 s each on 16 vCPUs (AMD EPYC, Intel Xeon).", "r²SCAN+rVV10 single point in our DFT code, with a search for lower electronic states, 6 runs (151 to 156 atoms): 98 to 173 s each on 16 vCPUs (AMD EPYC).", "search for low forms with the learned potential PET-MAD and D3(BJ), 6 runs (151 to 156 atoms): 526 to 5,797 s each on 16 vCPUs (AMD EPYC, Intel Xeon).", "search for low forms with the learned potential PET-MAD and D3(BJ) (156 atoms): 2,001 s on 32 vCPUs (Intel Xeon).", "rev-vdW-DF2 single point in our DFT code, with a search for lower electronic states, 3 runs (151 to 156 atoms): 67 to 197 s each on 16 vCPUs (AMD EPYC, Intel Xeon).", "RPBE single point in our DFT code, with a search for lower electronic states, 3 runs (151 to 156 atoms): 55 to 121 s each on 16 vCPUs (AMD EPYC, Intel Xeon).", "HSE06-D3(BJ) single point in our DFT code, with a search for lower electronic states (156 atoms): 15 s on one H200.", "ωB97M-V single point in our DFT code, with a search for lower electronic states (156 atoms): 35 s on one H200.", "search for a molecule's low forms with the learned potential OrbMol-v2, 6 runs (2 to 5 atoms): 9 to 16 s each on 8 vCPUs (AMD EPYC).", "r²SCAN+rVV10 relaxation of a molecule in our DFT code, with the learned potential OrbMol-v2 choosing the steps, 6 runs (2 to 5 atoms): 12 to 48 s each on 16 vCPUs (AMD EPYC, Intel Xeon).", "r²SCAN+rVV10 single point of a molecule in our DFT code, with a search for lower electronic states, 6 runs (2 to 5 atoms): 32 to 56 s each on 8 vCPUs (AMD EPYC, AMD EPYC 9755).", "rev-vdW-DF2 single point of a molecule in our DFT code, with a search for lower electronic states, 6 runs (2 to 5 atoms): 18 to 34 s each on 8 vCPUs (AMD EPYC, AMD EPYC 9755).", "RPBE single point of a molecule in our DFT code, with a search for lower electronic states, 6 runs (2 to 5 atoms): 9 to 16 s each on 8 vCPUs (AMD EPYC, AMD EPYC 9755).", "HSE06-D3(BJ) single point of a molecule in our DFT code, with a search for lower electronic states, 2 runs (2 atoms): 19 to 23 s each on 8 vCPUs (AMD EPYC).", "ωB97M-V single point of a molecule in our DFT code, with a search for lower electronic states, 2 runs (2 atoms): 66 to 90 s each on 8 vCPUs (AMD EPYC).", "HSE06-D3(BJ) single point in our DFT code, with a search for lower electronic states, 2 runs (151 atoms): 732 to 964 s each on 16 vCPUs (AMD EPYC, Intel Xeon).", "ωB97M-V single point in our DFT code, with a search for lower electronic states, 2 runs (151 atoms): 1,204 to 1,850 s each on 16 vCPUs (AMD EPYC, Intel Xeon).", "HSE06-D3(BJ) single point of a molecule in our DFT code, with a search for lower electronic states (5 atoms): 10 s on one H100.", "ωB97M-V single point of a molecule in our DFT code, with a search for lower electronic states (5 atoms): 13 s on one H100.", "HSE06-D3(BJ) single point of a molecule in our DFT code, with a search for lower electronic states, 3 runs (5 atoms): 10 to 17 s each on one H200.", "ωB97M-V single point of a molecule in our DFT code, with a search for lower electronic states, 3 runs (5 atoms): 13 to 20 s each on one H200."]}